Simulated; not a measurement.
{"formula": "Zr6O", "space_group": "P-31m", "property": "electric field gradients and quadrupole couplings", "method": {"name": "r²SCAN", "program": "dft", "known_error": "In our tests on 74 crystals, 83 quadrupole couplings of various elements lay typically 10% from the measured ones, and within 25% four times in five, though small ones can be far off."}, "notes": ["The gradients are for atoms at rest. Vzz is the tensor's principal value of largest size. A coupling is the size of eQVzz/h, for the isotope's tabulated quadrupole moment Q (Stone, IAEA, INDC(NDS)-0833, 2021)."], "caution": "Some of these results are doubtful; see the notes after them.", "values": {"sites": {"Zr": {"Vzz_1e21_V_per_m2": -3.99, "asymmetry": 0.92, "isotope": "91Zr", "quadrupole_coupling_size_MHz": 17.0, "highest_NQR_line_MHz": 4.55}, "O": {"Vzz_1e21_V_per_m2": -0.28, "asymmetry": 0.0, "Vzz_axis": "along c", "isotope": "17O", "quadrupole_coupling_size_MHz": 0.172, "highest_NQR_line_MHz": 0.052}}}, "structure": {"cell": {"a": 5.649, "c": 5.183}, "sites": [["Zr", "6k", 0.3303, 0, 0.2535], ["O", "1a", 0, 0, 0]], "relaxed_in": "r²SCAN", "starting_structure": "a calculated one, made by putting other elements into a structure from the Materials Project or the Crystallography Open Database and relaxing it with the learned potential PET-OMat"}, "ground_state": {"method": "r²SCAN", "program": "dft", "energy_above_hull_meV_per_atom": 15, "magnetic_order": "none"}, "notes_on_the_results": {"notes": ["By Löwdin's projections, O's p orbital along the axis of Vzz holds 1.65 electrons, and the two across it 1.64 each on average. These counts move charge from anions to cations, so they compare only between sites with like neighbours, and to about 0.03 electron. In our tests an imbalance of under 0.2 electron followed the gradient poorly.", "At Zr, a coarser mesh of k-points may change the gradient by up to a quarter, or by 0.04 × 10²¹ V/m² where it is small.", "Where the asymmetry is near 1, Vzz's sign and axis say little.", "The remaining notes are on the crystal's structure and ground state.", "The crystal lies 15 meV per atom above another structure of this formula, one built by analogy with a form of Ti₆O, in space group P-31c."]}, "run_times": {"this_property": ["r²SCAN single point with electric field gradients (7 atoms, 3,600 k-points): 11 s on 16 vCPUs (AMD EPYC).", "r²SCAN single point with electric field gradients (7 atoms, 1,452 k-points): 12 s on 4 vCPUs (AMD EPYC).", "r²SCAN single point (7 atoms, 768 k-points): 28 s on 4 vCPUs (Intel Xeon).", "Together these used 5.6 vCPU-minutes."]}}